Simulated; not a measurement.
{"material": "amorphous Al₀.₈La₀.₂O₁.₅ on monolayer WSe₂", "family": "amorphous insulators on monolayer channels", "design": {"channel": "WSe2", "host": "Al", "guest": "La", "share": 0.2, "nitrogen": 0}, "what": "one cell of amorphous Al₀.₈La₀.₂O₁.₅", "formula": "Al37La9O69", "method": "Quenched from the melt with the learned potential PET-MAD, which also gave the vibrations, and relaxed with its cell in r²SCAN (our DFT code). The gap with vibrations is from one snapshot, so its difference from the gap at rest is noisy. A gap is at Γ. It passes over one filled level for every 20 anions, and up to as many empty ones that are spread over fewer than ten atoms. Our DFT code is version 0.2.0, and VASP is version 6.6.1, in our patched build r10. PET-MAD gives forces in two ways, as the gradient of its energy and by a quicker direct prediction, which needn't agree with it. This cell was quenched with the gradient, and the glasses in the method's own check against measurements with the direct forces. The optical permittivity is from r²SCAN in VASP.", "check_against_measurements": {"summary": "This method failed its check, against 20 barriers for holes by photoemission on MoS₂ and WS₂ of one or more layers. A change of insulator was 1.31 eV off (root mean square), where 0.5 was allowed and predicting no change gives 1.28. The values were 1.0 eV off, and the worst, one each of TiO₂ and ZnO, 2.5 eV. Three changes of channel on silica were 0.95 eV off, against 0.57. Six conduction edges by internal photoemission were from 0.4 eV too low to 1.4 eV too high. These figures are from before hydrogen was tethered to the anions in the melt. The channel's gap, which the barrier for electrons subtracts, is unchecked, as are the density, the permittivity and the bonds.", "properties": {}}, "caveats": ["By our own rule, a cell is partly crystallised if its cations' strongest Bragg peak is over half a perfect crystal's. Glassy ones have 0.15 to 0.4 of it, and some lie between.", "The hybrid's gaps of these glasses can miss those of real films by about 2 eV either way. Silica's is 9.9 eV against a measured 8.9 (Afanas'ev and Stesmans, 2000)."], "quench_ps": 13.8, "partly_crystallised": false, "density_g_cm3": 3.673, "optical_permittivity_zz": 2.879, "gap_ev": {"r2scan": 4.295, "hse06": 5.345, "dielectric_dependent_pbe0": 7.014, "dielectric_dependent_pbe0_with_vibrations": 6.708}, "cations": {"Al": {"anions_around": 4.243, "median_bond_angstrom": 1.774}, "La": {"anions_around": 6.556, "median_bond_angstrom": 2.484}}, "largest_force_left_ev_angstrom": 0.06, "structure_from_learned_potential": {"lattice_angstrom": [[11.478, 0.0, 0.0], [0.0, 11.478, 0.0], [0.0, 0.0, 11.478]], "sites_fractional": [["Al", 0.98, 0.4794, 0.5604], ["O", 0.1216, 0.9374, 0.9445], ["O", 0.6723, 0.6776, 0.6481], ["O", 0.4476, 0.1986, 0.9738], ["O", 0.2922, 0.5586, 0.7392], ["O", 0.5259, 0.9351, 0.0738], ["Al", 0.6184, 0.7018, 0.3157], ["Al", 0.038, 0.752, 0.5819], ["O", 0.3611, 0.8155, 0.7383], ["Al", 0.5054, 0.534, 0.4475], ["O", 0.3757, 0.3536, 0.7902], ["O", 0.0523, 0.73, 0.4266], ["Al", 0.9928, 0.2828, 0.777], ["La", 0.3928, 0.5261, 0.9413], ["La", 0.3028, 0.7916, 0.4143], ["O", 0.7089, 0.4366, 0.7302], ["O", 0.2571, 0.3511, 0.0032], ["La", 0.4833, 0.2562, 0.4493], ["O", 0.6997, 0.1548, 0.736], ["O", 0.6527, 0.9664, 0.5623], ["Al", 0.7155, 0.2972, 0.7886], ["Al", 0.7803, 0.0681, 0.06], ["O", 0.6435, 0.1146, 0.0061], ["O", 0.0712, 0.8541, 0.1721], ["Al", 0.749, 0.436, 0.4052], ["Al", 0.3259, 0.261, 0.8973], ["O", 0.1992, 0.7468, 0.5899], ["O", 0.9764, 0.3628, 0.6519], ["O", 0.15, 0.711, 0.8483], ["O", 0.0822, 0.4577, 0.446], ["O", 0.5505, 0.5679, 0.8099], ["O", 0.2401, 0.1444, 0.8548], ["O", 0.3017, 0.8553, 0.1729], ["O", 0.0552, 0.8811, 0.698], ["Al", 0.6667, 0.4982, 0.8869], ["Al", 0.7152, 0.6749, 0.043], ["O", 0.2778, 0.3453, 0.5454], ["O", 0.8547, 0.3361, 0.3235], ["O", 0.5204, 0.0016, 0.807], ["Al", 0.2157, 0.0493, 0.9704], ["Al", 0.1109, 0.3919, 0.0112], ["O", 0.8564, 0.5275, 0.4861], ["Al", 0.5835, 0.2538, 0.0245], ["O", 0.4761, 0.1343, 0.6171], ["O", 0.8726, 0.0292, 0.6442], ["O", 0.8381, 0.0153, 0.9234], ["Al", 0.3207, 0.4875, 0.265], ["Al", 0.8052, 0.865, 0.888], ["O", 0.06, 0.3757, 0.8716], ["O", 0.9307, 0.7825, 0.8806], ["Al", 0.5928, 0.0619, 0.6827], ["Al", 0.1831, 0.9528, 0.2011], ["Al", 0.1795, 0.3383, 0.4292], ["Al", 0.5014, 0.0464, 0.9584], ["O", 0.1915, 0.9727, 0.3497], ["Al", 0.395, 0.859, 0.0518], ["O", 0.843, 0.1782, 0.1438], ["O", 0.7333, 0.8901, 0.757], ["Al", 0.3381, 0.4316, 0.6642], ["Al", 0.8979, 0.314, 0.1787], ["Al", 0.7878, 0.9028, 0.6176], ["O", 0.8734, 0.7842, 0.5693], ["Al", 0.0661, 0.8403, 0.8473], ["O", 0.2446, 0.3492, 0.2813], ["O", 0.0481, 0.5354, 0.0275], ["O", 0.8527, 0.2574, 0.8393], ["O", 0.5784, 0.8696, 0.3228], ["O", 0.3097, 0.5481, 0.1267], ["O", 0.6302, 0.7334, 0.1655], ["O", 0.6185, 0.541, 0.0383], ["O", 0.4143, 0.9297, 0.5051], ["O", 0.6775, 0.5253, 0.2888], ["O", 0.1147, 0.2058, 0.3626], ["O", 0.8493, 0.688, 0.1184], ["O", 0.7595, 0.962, 0.1709], ["O", 0.7876, 0.5855, 0.9142], ["Al", 0.6741, 0.454, 0.1556], ["O", 0.0089, 0.1296, 0.7729], ["La", 0.3244, 0.0068, 0.6787], ["Al", 0.6087, 0.533, 0.6588], ["La", 0.9111, 0.8168, 0.2893], ["O", 0.605, 0.3204, 0.1556], ["O", 0.8334, 0.4398, 0.1174], ["La", 0.174, 0.701, 0.0836], ["La", 0.967, 0.5718, 0.8316], ["O", 0.0504, 0.3125, 0.1343], ["O", 0.4678, 0.4835, 0.5927], ["O", 0.6734, 0.3037, 0.4485], ["O", 0.6505, 0.5277, 0.5016], ["O", 0.4864, 0.6724, 0.3924], ["O", 0.2451, 0.5977, 0.3442], ["O", 0.0214, 0.5999, 0.2403], ["O", 0.7477, 0.7283, 0.3914], ["Al", 0.9291, 0.562, 0.1281], ["Al", 0.0249, 0.0274, 0.6613], ["O", 0.3871, 0.728, 0.9774], ["O", 0.9438, 0.0175, 0.3842], ["La", 0.7729, 0.1448, 0.353], ["O", 0.6356, 0.3448, 0.9124], ["Al", 0.8459, 0.1036, 0.7904], ["O", 0.6883, 0.7987, 0.9571], ["Al", 0.087, 0.061, 0.4171], ["Al", 0.6259, 0.8873, 0.1769], ["Al", 0.1608, 0.2338, 0.2124], ["Al", 0.7701, 0.6582, 0.5254], ["O", 0.1318, 0.0637, 0.5634], ["O", 0.0134, 0.608, 0.6396], ["O", 0.1897, 0.0979, 0.1293], ["O", 0.3528, 0.9819, 0.9687], ["Al", 0.0952, 0.5935, 0.3697], ["La", 0.5543, 0.7816, 0.7923], ["O", 0.5732, 0.0974, 0.3714], ["Al", 0.5487, 0.963, 0.4401], ["Al", 0.2538, 0.7053, 0.7278], ["O", 0.4413, 0.441, 0.3479]]}, "structure_after_r2scan": {"lattice_angstrom": [[11.625, 0.167, 0.019], [0.167, 11.443, -0.135], [0.019, -0.135, 11.397]], "sites_fractional": [["Al", 0.9789, 0.477, 0.5595], ["O", 0.1229, 0.9421, 0.9434], ["O", 0.6715, 0.6787, 0.6497], ["O", 0.4474, 0.2022, 0.9738], ["O", 0.2996, 0.5616, 0.7416], ["O", 0.5228, 0.9356, 0.076], ["Al", 0.6185, 0.7038, 0.3163], ["Al", 0.0376, 0.7491, 0.5856], ["O", 0.3609, 0.8182, 0.7345], ["Al", 0.5079, 0.5337, 0.4432], ["O", 0.3765, 0.3518, 0.7883], ["O", 0.0512, 0.7336, 0.429], ["Al", 0.9885, 0.2796, 0.774], ["La", 0.3993, 0.5257, 0.9393], ["La", 0.3013, 0.7923, 0.4169], ["O", 0.7077, 0.4344, 0.7256], ["O", 0.2535, 0.3519, 0.0012], ["La", 0.4879, 0.2583, 0.4563], ["O", 0.6969, 0.151, 0.7368], ["O", 0.6486, 0.9621, 0.5649], ["Al", 0.712, 0.2958, 0.7829], ["Al", 0.7768, 0.0674, 0.0613], ["O", 0.6403, 0.1126, 0.0072], ["O", 0.072, 0.8508, 0.1734], ["Al", 0.7494, 0.4361, 0.4052], ["Al", 0.3257, 0.2618, 0.8954], ["O", 0.1981, 0.7402, 0.5907], ["O", 0.9791, 0.3586, 0.6476], ["O", 0.152, 0.7128, 0.8503], ["O", 0.084, 0.4602, 0.4464], ["O", 0.5526, 0.5699, 0.8083], ["O", 0.2415, 0.1455, 0.8537], ["O", 0.2989, 0.8534, 0.1691], ["O", 0.0511, 0.8765, 0.6988], ["Al", 0.6691, 0.4985, 0.8837], ["Al", 0.7197, 0.6752, 0.041], ["O", 0.2812, 0.3476, 0.5447], ["O", 0.8538, 0.3354, 0.3231], ["O", 0.5177, 0.0019, 0.8093], ["Al", 0.2153, 0.0521, 0.9695], ["Al", 0.1081, 0.3878, 0.0107], ["O", 0.8549, 0.5259, 0.4878], ["Al", 0.5831, 0.2555, 0.0203], ["O", 0.4758, 0.1343, 0.6208], ["O", 0.8698, 0.0248, 0.6446], ["O", 0.8378, 0.0156, 0.9241], ["Al", 0.3218, 0.4852, 0.2631], ["Al", 0.8043, 0.8652, 0.8886], ["O", 0.0518, 0.371, 0.8731], ["O", 0.9322, 0.7842, 0.8834], ["Al", 0.5908, 0.0593, 0.6868], ["Al", 0.1799, 0.9516, 0.199], ["Al", 0.1824, 0.3401, 0.4297], ["Al", 0.4989, 0.0477, 0.9624], ["O", 0.1906, 0.9721, 0.3485], ["Al", 0.3945, 0.8604, 0.051], ["O", 0.8431, 0.1768, 0.142], ["O", 0.7308, 0.8916, 0.7593], ["Al", 0.3429, 0.4331, 0.6634], ["Al", 0.8983, 0.3115, 0.1776], ["Al", 0.7844, 0.9006, 0.6191], ["O", 0.8719, 0.7805, 0.5719], ["Al", 0.0645, 0.8421, 0.8502], ["O", 0.2435, 0.3503, 0.2799], ["O", 0.0503, 0.5342, 0.0306], ["O", 0.8486, 0.2584, 0.8333], ["O", 0.5753, 0.8699, 0.3218], ["O", 0.3167, 0.5476, 0.1255], ["O", 0.6344, 0.733, 0.1653], ["O", 0.6246, 0.5431, 0.0362], ["O", 0.4123, 0.9331, 0.5025], ["O", 0.6779, 0.5263, 0.2889], ["O", 0.1191, 0.2073, 0.3654], ["O", 0.8518, 0.6874, 0.117], ["O", 0.7551, 0.9639, 0.1731], ["O", 0.788, 0.5851, 0.9089], ["Al", 0.678, 0.4555, 0.153], ["O", 0.0058, 0.1254, 0.7736], ["La", 0.3244, 0.0124, 0.6805], ["Al", 0.6096, 0.5342, 0.6562], ["La", 0.9112, 0.8143, 0.2905], ["O", 0.6102, 0.324, 0.1509], ["O", 0.8365, 0.4396, 0.1168], ["La", 0.1774, 0.6977, 0.0843], ["La", 0.9695, 0.5732, 0.834], ["O", 0.0493, 0.3106, 0.1348], ["O", 0.4711, 0.4813, 0.59], ["O", 0.6756, 0.3062, 0.4505], ["O", 0.65, 0.5301, 0.5], ["O", 0.4868, 0.6736, 0.3918], ["O", 0.2429, 0.5991, 0.3402], ["O", 0.0163, 0.5996, 0.2463], ["O", 0.7457, 0.7309, 0.3933], ["Al", 0.9309, 0.5599, 0.1308], ["Al", 0.021, 0.0222, 0.6595], ["O", 0.3933, 0.729, 0.9721], ["O", 0.9457, 0.0225, 0.3844], ["La", 0.7742, 0.1454, 0.3523], ["O", 0.6316, 0.346, 0.9077], ["Al", 0.8445, 0.1025, 0.7912], ["O", 0.6912, 0.8016, 0.96], ["Al", 0.0872, 0.0633, 0.4179], ["Al", 0.6254, 0.8874, 0.1763], ["Al", 0.1604, 0.2344, 0.2138], ["Al", 0.7696, 0.6594, 0.5261], ["O", 0.1291, 0.059, 0.5655], ["O", 0.013, 0.6056, 0.6407], ["O", 0.188, 0.0973, 0.13], ["O", 0.3526, 0.9851, 0.9706], ["Al", 0.0963, 0.5952, 0.3716], ["La", 0.5538, 0.7834, 0.7953], ["O", 0.5763, 0.0973, 0.3762], ["Al", 0.5471, 0.9639, 0.442], ["Al", 0.2567, 0.7081, 0.7293], ["O", 0.4412, 0.4394, 0.346]]}, "run_times": ["r²SCAN and HSE06 on the channel in our DFT code, 2 runs (3 to 12 atoms): 24 to 45 s each on 16 vCPUs (AMD EPYC, Intel Xeon).", "melt and quench of the film with PET-MAD, 16 runs (147 atoms): 1,744 to 4,597 s each on 4 vCPUs (AMD EPYC).", "relaxation of the sheet on the film with PET-MAD and D3, 16 runs (183 atoms): 332 to 1,284 s each on 4 vCPUs (AMD EPYC, Intel Xeon).", "r²SCAN+rVV10 relaxation of the stack in our DFT code, 16 runs (183 atoms): 75 to 188 s each on 16 vCPUs (AMD EPYC, Intel Xeon).", "melt, quench and vibrations of the glass with PET-MAD, on its energy's gradient, 6 runs (115 atoms): 4,424 to 4,764 s each on 4 vCPUs (AMD EPYC).", "r²SCAN relaxation of the glass in our DFT code, 6 runs (115 atoms): 152 to 346 s each on 16 vCPUs (Intel Xeon).", "levels of the glass in our DFT code, once with HSE06 and twice with dielectric-dependent PBE0, 6 runs (115 atoms): 181 to 581 s each on 16 vCPUs (AMD EPYC, Intel Xeon)."]}